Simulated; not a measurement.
{"formula": "BaGa2O4", "space_group": "P6_322", "property": "electric field gradients and quadrupole couplings", "method": {"name": "r²SCAN", "program": "dft", "known_error": "In our tests on 74 crystals, 83 quadrupole couplings of various elements lay typically 10% from the measured ones, and within 25% four times in five, though small ones can be far off."}, "notes": ["The gradients are for atoms at rest. Vzz is the tensor's principal value of largest size. A coupling is the size of eQVzz/h, for the isotope's tabulated quadrupole moment Q (Stone, IAEA, INDC(NDS)-0833, 2021). A site's number counts its element's sites in the structure's order.", "The remaining notes are on the crystal's structure and ground state.", "The gap in r²SCAN is typically 20 to 30% too narrow, by our tests."], "structure": {"cell": {"a": 5.311, "c": 9.127}, "sites": [["Ba", "2b", 0, 0, 0.25], ["Ga", "4f", "1/3", "2/3", 0.0502], ["O", "2c", "1/3", "2/3", 0.25], ["O", "6g", 0.3314, 0, 0]], "relaxed_in": "r²SCAN", "starting_structure": "a calculated one from the Open Quantum Materials Database"}, "values": {"sites": {"Ba": {"Vzz_1e21_V_per_m2": -15.7, "asymmetry": 0.0, "isotope": "137Ba", "quadrupole_coupling_size_MHz": 89.4, "highest_NQR_line_MHz": 44.7}, "Ga": {"Vzz_1e21_V_per_m2": 2.42, "asymmetry": 0.0, "Vzz_axis": "along c (towards a neighbouring O)", "isotope": "69Ga", "quadrupole_coupling_size_MHz": 10.0, "highest_NQR_line_MHz": 5.0}, "O1": {"Vzz_1e21_V_per_m2": 8.08, "asymmetry": 0.0, "isotope": "17O", "quadrupole_coupling_size_MHz": 5.0, "highest_NQR_line_MHz": 1.5}, "O2": {"Vzz_1e21_V_per_m2": 7.05, "asymmetry": 0.57, "isotope": "17O", "quadrupole_coupling_size_MHz": 4.37, "highest_NQR_line_MHz": 1.24}}}, "ground_state": {"method": "r²SCAN", "program": "dft", "energy_above_hull_meV_per_atom": 29, "magnetic_order": "none"}, "notes_on_the_results": {"notes": ["By Löwdin's projections, Ga's p orbital along the axis of Vzz holds 0.44 electrons, and the two across it 0.44 each on average. These counts move charge from anions to cations, so they compare only between sites with like neighbours, and to about 0.03 electron. In our tests an imbalance of under 0.2 electron followed the gradient poorly.", "The remaining notes are on the crystal's structure and ground state.", "The crystal lies 29 meV per atom above another structure of this formula, one built by analogy with a form of BaFe₂O₄, in space group Cmc2_1."]}, "run_times": {"this_property": ["r²SCAN single point with electric field gradients (14 atoms, 196 k-points): 12 s on 4 vCPUs (AMD EPYC).", "r²SCAN single point (14 atoms, 196 k-points): 18 s on 4 vCPUs (AMD EPYC).", "Together these used 2.0 vCPU-minutes."]}}